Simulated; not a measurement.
{"property": "formation energy and charge levels of a defect in a 2D semiconductor or insulator", "host": "monolayer WTe₂ (2H)", "formula": "WTe2", "defect": "P on a site of Te", "symbol": "P_Te", "series": ["Atoms on a site of Te, in monolayer WTe₂, with what is put in changing", "Monolayers with P on the site of an anion, with the host changing"], "method": "Plane-wave PAW DFT in our DFT code, on a free-standing monolayer that repeats only in its plane, with no symmetry and no vibrations. r²SCAN+rVV10 made 75 rough relaxations in a cell of 36 sites at one k-point, from different sites, remade bonds, random moves and net spins, and from the lowest neutral shapes among 120 relaxations in the learned potential PET-MAD and in another. r²SCAN+rVV10 relaxed the lowest few at each charge in the main cell of 108 sites at Γ, and HSE06, which has no dispersion here, relaxed the lowest few of those, and each charge's shape at the next. r²SCAN+rVV10 also tried HSE06's lowest. rev-vdW-DF2 relaxed only r²SCAN+rVV10's lowest, or failing that HSE06's. Each of these three functionals has its own lattice, which is held. Forces were brought under 0.025 eV/Å. The charges from −2 to +2 were tried. The screened hybrid is a single point on HSE06's structure. It is r²SCAN with a share of exact exchange that follows the sheet's calculated screening, from 5% at short range to 100% at long range. Spin–orbit coupling is only in the values that name it, which are single points with any moment along the normal. Each listed charge's lowest state in the main cell was tested by our DFT code's search for lower electronic states. A charged cell is corrected to a lone defect by our own form of the dielectric-slab correction (after Komsa and others, Phys. Rev. X 4, 031044), with r²SCAN+rVV10's static polarisabilities and the far atoms' potentials.", "lab_check_and_known_error": "This kind missed its lab check for levels, sites and ionisation energies, and passed it for the type of doping. The levels were measured by tunnelling in Mo and W dichalcogenides on substrates, while these sheets are free, and are themselves uncertain by 0.1 to 0.35 eV. With spin–orbit shifts added, HSE06's one-electron levels missed 21 measured depths by 0.30 eV on average (14% of the gap, against a mark of 10%), mostly by being shallower, and ordered 87% of clearly different pairs rightly. Its charge transition levels missed 12 by 0.29 eV (15%), the screened hybrid's by 0.27 (14%), and both ordered only 55% rightly. HSE06 had the measured type of doping in 24 of 26 cases, and the site, shape or spin in 10 of 14, some of them measured on thicker crystals, and two hosts' ionisation energies missed by 3% on average. Before doubtful measurements were set aside those were 25 of 29, 10 of 15 and, for three hosts, 6%. No formation energy was checked against a measurement. In r²SCAN+rVV10, and mostly in Mo and W dichalcogenides, a cell about twice as large moved formation energies and levels by 0.02 eV on average (under 1% of the mean energy or gap), though a shallow carrier's can move by 0.2. In that functional VASP repeated 49 formation energies to 0.02 eV on average (0.7% of their mean size), and 99 levels to under 0.01 eV (0.3% of the gap). In 59 cases from across this kind, a search with three times the starts found an HSE06 state that was over 0.1 eV lower (4% of a typical gap) at 10 of 195 charges, by up to 0.85 eV, though at none in a Mo or W dichalcogenide.", "definitions": "A defect counts as named while its guests stay near their sites and no other atom leaves its own by most of a bond. Other defects of the same atoms, such as swaps, weren't searched in full. Charge transition levels are thermodynamic, between the lowest shapes and spins found at each charge, and include the weakly screened energy of charging a sheet in vacuum. Of the band gaps, only the screened hybrid's and G₀W₀'s have that energy too, so a level just beyond another method's edge (a negative depth) can be inside a free sheet's gap. The screened hybrid's depths can be a few tenths of an eV too large, as its gap is mostly wider than G₀W₀'s and lacks spin–orbit coupling. A substrate or a dielectric would narrow the gap, and make donors and acceptors shallower. A carrier spreads over the cell if its mean weight on the outer half of the atoms is over 60% of that on all. A charge that is only such a carrier isn't counted, and a method that doesn't hold a charge has no value for its levels. A defect that is positive at mid-gap acts as a donor, and one that is negative as an acceptor, while a neutral one may still be a deep trap. There two charges are given where a level lies within 0.1 eV, and a neutral defect's spread carrier counts as given up. The screening length is 2π times the in-plane polarisability. One-electron levels are Kohn–Sham eigenvalues above that method's valence band, aligned by the far atoms with no charge correction. They're among the ten bands on either side of the last filled one, less those that spread over the cell. Without spin or spin–orbit coupling each holds two electrons. HSE06's solid reservoirs have r²SCAN+rVV10's cells, which are scaled to its own minimum unless they hold layers, chains or molecules. In a limit that is rich in one of the host's elements, the monolayer sets the other's, and no further compound is considered. A method in which the monolayer is unstable against its elements has no such limits. Heights count from the bent sheet, and nearest atoms are in Å from the defect's middle, with z along the normal. Moments are Hirshfeld's. A small v is a vacancy.", "notes": ["This semiconducting 2H form of WTe₂ is metastable. In r²SCAN+rVV10 the 1T′ monolayer is 0.12 eV lower for each formula unit.", "At the charge +2, r²SCAN+rVV10 didn't hold a further hole at the defect.", "At the charge -2, r²SCAN+rVV10 didn't hold a further electron at the defect.", "In the screened hybrid the charge +1 is stable over less than 0.15 eV, which is within the method's error."], "host_values": {"lattice_constants_Å": {"HSE06": [3.52], "r²SCAN+rVV10": [3.538], "rev-vdW-DF2": [3.541]}, "bonds_in_HSE06_Å": {"W–Te": [2.71]}, "band_gap_eV": {"HSE06": 1.53, "screened hybrid": 1.9, "r²SCAN+rVV10": 1.18, "rev-vdW-DF2": 1.1, "r²SCAN+rVV10 with spin–orbit coupling": 0.86, "G₀W₀ from r²SCAN, on HSE06's structure": 1.71}, "valence_band_from_the_vacuum_eV": {"HSE06": -5.0, "screened hybrid": -5.2, "r²SCAN+rVV10": -4.88, "rev-vdW-DF2": -4.9, "r²SCAN+rVV10 with spin–orbit coupling": -4.59}, "static_screening_length_in_r²SCAN+rVV10_Å": 61.4, "carriers_trapped_by_the_perfect_sheet": {"about": "In the same cells and methods, the sheet with no defect was searched for a pair of holes or of electrons that traps itself, from joined atoms and broken bonds, and in HSE06 for a single carrier, from a few distortions. A positive depth means that they are lower trapped than in the band, and a negative one that the state is metastable. No barrier to trapping was calculated, and none of this was checked against a measurement.", "states": [{"carriers": "an electron", "structure_in_HSE06": "No bond is made or broken. The largest moment is 0.49 μB, on W.", "transition": "(0/-1)", "below_the_conduction_band_eV": {"HSE06": -0.28, "screened hybrid": -0.08}}]}, "formation_energy_eV_per_formula_unit": {"HSE06": -0.39, "r²SCAN+rVV10": 0.01, "rev-vdW-DF2": 0.06}}, "formation_energy_when_neutral_eV": {"from black P and solid Te (P3_121)": {"HSE06": 0.56, "r²SCAN+rVV10": 0.46, "rev-vdW-DF2": 0.41}, "on the two limits": "They are lower bounds, since a guest's own compounds with the host's elements may form first, which can raise them by several eV.", "W-rich, with P from black P": {"HSE06": 0.37}, "Te-rich, with P from black P": {"HSE06": 0.56}}, "charge_with_the_Fermi_level_at_mid_gap": {"HSE06": "-1", "screened hybrid": "-1", "r²SCAN+rVV10": "-1", "rev-vdW-DF2": "-1"}, "charges_stable_within_the_gap": {"HSE06": [0, -1], "screened hybrid": [1, 0, -1]}, "charge_transition_levels": [{"transition": "(+1/0)", "from_the_vacuum_eV": {"HSE06": -5.03, "screened hybrid": -5.09, "r²SCAN+rVV10": -5.1, "rev-vdW-DF2": -5.11, "r²SCAN+rVV10 with spin–orbit coupling": -5.05}, "above_the_valence_band_eV": {"HSE06": -0.04, "screened hybrid": 0.11, "r²SCAN+rVV10": -0.22, "rev-vdW-DF2": -0.21, "r²SCAN+rVV10 with spin–orbit coupling": -0.46}, "below_the_conduction_band_eV": {"HSE06": 1.56, "screened hybrid": 1.79, "r²SCAN+rVV10": 1.4, "rev-vdW-DF2": 1.31, "r²SCAN+rVV10 with spin–orbit coupling": 1.32}}, {"transition": "(0/-1)", "from_the_vacuum_eV": {"HSE06": -4.47, "screened hybrid": -4.46, "r²SCAN+rVV10": -4.46, "rev-vdW-DF2": -4.53, "r²SCAN+rVV10 with spin–orbit coupling": -4.43}, "above_the_valence_band_eV": {"HSE06": 0.52, "screened hybrid": 0.75, "r²SCAN+rVV10": 0.42, "rev-vdW-DF2": 0.36, "r²SCAN+rVV10 with spin–orbit coupling": 0.16}, "below_the_conduction_band_eV": {"HSE06": 1.0, "screened hybrid": 1.16, "r²SCAN+rVV10": 0.76, "rev-vdW-DF2": 0.73, "r²SCAN+rVV10 with spin–orbit coupling": 0.7}}], "agreement_of_the_methods": "HSE06, r²SCAN+rVV10 and rev-vdW-DF2 agree on the sign of the formation energy from the elements, and span 0.15 eV, or 27% of the largest. HSE06, screened hybrid, r²SCAN+rVV10 and rev-vdW-DF2 agree on its charge at mid-gap. From the vacuum, the 4 functionals' (+1/0) levels span 0.08 eV, or 5% of HSE06's gap. From the vacuum, the 4 functionals' (0/-1) levels span 0.07 eV, or 5% of HSE06's gap.", "states": [{"charge": 1, "method": "HSE06", "net_spin_μB": 0, "structure": "One P lies 1.01 Å inwards from a site of Te, with 3 W at 2.38 Å and 1 Te at 2.53 Å.", "Bader_charges_e": ["P -0.55"], "one_electron_levels_in_the_gap_eV": {"HSE06": ["1.09: empty, 35% on W, 33% on P, 32% on Te", "1.43: empty, 74% on W, 25% on Te"], "r²SCAN+rVV10 with spin–orbit coupling": ["0.38 (×2): empty"]}, "charge_correction_eV": 0.68, "nearest_atoms": ["P 0.00 0.00 0.75", "W 0.00 -2.23 -0.09", "W -1.93 1.12 -0.09", "W 1.93 1.12 -0.09", "Te 0.00 0.00 -1.79", "Te -1.75 -3.02 1.81", "Te -3.49 0.00 1.81", "Te -1.74 3.03 1.81", "Te 1.75 -3.02 1.81", "Te 3.49 0.00 1.81", "Te 1.74 3.03 1.81", "W 3.39 -1.96 -0.05", "W 0.00 3.92 -0.05", "W -3.39 -1.96 -0.05"]}, {"charge": 0, "method": "HSE06", "net_spin_μB": 1, "structure": "One P lies 0.52 Å inwards from a site of Te, with 3 W at 2.38 Å.", "largest_moments_μB": ["P 0.39", "W 0.07", "W 0.07", "W 0.07"], "Bader_charges_e": ["P -0.65"], "one_electron_levels_in_the_gap_eV": {"HSE06": ["0.60: down, empty, 41% on W, 31% on P, 27% on Te"], "r²SCAN+rVV10 with spin–orbit coupling": ["0.05: empty"]}, "nearest_atoms": ["P 0.00 0.00 1.23", "W -1.72 0.99 -0.07", "W 1.72 0.99 -0.07", "W 0.00 -1.99 -0.07", "Te 0.00 0.00 -1.95", "Te 3.47 0.00 1.75", "Te -3.47 0.00 1.75", "Te -1.73 3.01 1.75", "Te 1.74 -3.01 1.75", "Te 1.73 3.01 1.75", "Te -1.74 -3.01 1.75"]}, {"charge": -1, "method": "HSE06", "net_spin_μB": 0, "structure": "One P lies 0.32 Å inwards from a site of Te, with 3 W at 2.44 Å.", "Bader_charges_e": ["P -0.71"], "one_electron_levels_in_the_gap_eV": {"HSE06": [], "r²SCAN+rVV10 with spin–orbit coupling": []}, "charge_correction_eV": 0.68, "nearest_atoms": ["P 0.00 0.00 1.42", "W -1.66 0.96 -0.09", "W 1.66 0.96 -0.09", "W 0.00 -1.91 -0.09", "Te 0.00 0.00 -2.01", "Te 3.44 0.01 1.73", "Te -3.44 0.01 1.73", "Te -1.73 2.97 1.73", "Te -1.71 -2.98 1.73", "Te 1.71 -2.99 1.73", "Te 1.73 2.97 1.73"]}], "lowest_neutral_shapes_of_the_search": [{"method": "r²SCAN+rVV10, roughly, in the small cell", "above_the_lowest_eV": 0.0, "net_spin_μB": 1, "structure": "One P lies 0.49 Å inwards from a site of Te, with 3 W at 2.38 Å."}, {"method": "r²SCAN+rVV10, roughly, in the small cell", "above_the_lowest_eV": 2.29, "net_spin_μB": 1, "structure": "One W lies in the sheet's middle plane, in a hollow, with 2 W at 2.63 Å and 6 Te at 2.69 (×4), 2.88 and 2.90 Å. One P lies 0.84 Å inwards from a site of Te, with 2 W at 2.43 Å and 1 Te at 2.51 Å. A site of W is empty, and around it Te–Te is 3.56 (×2), 3.59 (×2), 3.76 and 3.83 Å, against 3.54 and 3.60 Å in the perfect sheet. Those two sites are 2.72 Å apart. Of the host's atoms, these have drawn together: W–W from 3.54 to 3.17 Å (×2)."}], "run_times": ["r²SCAN+rVV10 single point in our DFT code (36 atoms): 15 s on 4 vCPUs (AMD EPYC).", "r²SCAN+rVV10 rough relaxations of the search, up to eight in turn, in our DFT code, 18 runs (36 atoms): 32 to 2,054 s each on 4 vCPUs (AMD EPYC, Intel Xeon).", "relaxations with a learned potential, and not DFT (36 atoms): 5 s on one shared H100.", "relaxations with the learned potential PET-MAD, and not DFT (36 atoms): 75 s on 16 vCPUs (AMD EPYC).", "r²SCAN+rVV10 single point in our DFT code, 5 runs (108 atoms): 45 to 205 s each on 16 vCPUs (AMD EPYC, Intel Xeon).", "r²SCAN+rVV10 relaxation in our DFT code, 8 runs (108 atoms): 226 to 629 s each on 16 vCPUs (AMD EPYC, Intel Xeon).", "HSE06 single point in our DFT code (108 atoms): 13 s on one H100.", "HSE06 relaxation in our DFT code, 8 runs (108 atoms): 15 to 47 s each on one H100.", "HSE06 search for a lower electronic state in our DFT code, 3 runs (108 atoms): 45 to 70 s each on one H100.", "r²SCAN+rVV10 search for a lower electronic state in our DFT code, 3 runs (108 atoms): 377 to 1,024 s each on 16 vCPUs (AMD EPYC, Intel Xeon).", "screened hybrid single point in our DFT code (108 atoms): 33 s on one H200.", "screened hybrid single point with a search for a lower electronic state in our DFT code, 3 runs (108 atoms): 50 to 128 s each on one H100.", "rev-vdW-DF2 single point in our DFT code (108 atoms): 26 s on 16 vCPUs (AMD EPYC).", "rev-vdW-DF2 relaxation with a search for a lower electronic state in our DFT code, 3 runs (108 atoms): 64 to 384 s each on 16 vCPUs (AMD EPYC, Intel Xeon).", "r²SCAN+rVV10 spin–orbit single point in our DFT code (108 atoms): 17 s on one H200.", "r²SCAN+rVV10 spin–orbit single point with a search for a lower electronic state in our DFT code, 3 runs (108 atoms): 22 to 47 s each on one H100."]}